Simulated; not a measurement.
{"formula": "Ca2N", "space_group": "R-3m", "property": "the elastic constants, and the bulk, shear and Young's moduli", "method": {"name": "small strains, starting from the crystal as relaxed in vdW-DF-cx", "program": "VASP 6.6.1", "run_in": "vdW-DF-cx", "as_run": ["VASP strained the relaxed crystal, in vdW-DF-cx."], "by_quantity": ["bulk modulus: vdW-DF-cx, Hill's mean"], "in_general": "The cell is strained slightly along each independent direction, its atoms are relaxed, and the elastic constants are read from the stresses, in the ground state's own method and magnetic order. The moduli are Hill's means for a dense polycrystal at 0 K. They say how a perfect crystal gives at first, and nothing of when it yields or breaks. Our DFT code, VASP or ABINIT gives the forces and stresses, and our own scripts fit the constants to them. Outside our DFT code they also relax the atoms, and they correct VASP's stress for its cutoff."}, "notes": ["VASP strained the relaxed crystal, in vdW-DF-cx."], "caution": "Some of these results are doubtful; see the notes after them.", "structure": {"cell": {"a": 3.563, "c": 19.008}, "sites": [["Ca", "6c", 0, 0, 0.2676], ["N", "3a", 0, 0, 0]], "relaxed_in": "vdW-DF-cx", "starting_structure": "a measured one from the Crystallography Open Database"}, "values": {"bulk_modulus_in_GPa": 36, "shear_modulus_in_GPa": 17, "Young's_modulus_in_GPa": 43}, "notes_on_the_results": {"notes": ["Elastic constants in GPa (atoms relaxed under strains of about 2%, x along a and y in the plane of a and b): C₁₁ = 105, C₁₂ = 28.8, C₁₃ = 6.2, C₃₃ = 57.9, C₄₄ = 4.3, C₁₄ = −1.4.", "A polycrystal, by Hill's mean: bulk modulus 36.5 GPa, shear modulus 16.7 GPa, Young's modulus 43.4 GPa, Poisson's ratio 0.30. The crystal is so anisotropic that the mean is only a rough guide, since Reuss's and Voigt's bounds put the shear modulus between 9.0 and 24.4 GPa."]}, "run_times": {"this_calculation": ["The learned potential PET-OMat, finite-difference Hessian to precondition DFT's relaxation, 4 runs (3 atoms): 9 to 10 s each on 4 vCPUs (AMD EPYC), summing to 37 s.", "VASP, vdW-DF-cx relaxation in a fixed cell for the elastic constants, 4 runs (3 atoms, 21×21×21 k-mesh, 3 steps): 25 to 38 min each on 16 vCPUs, summing to 2.1 h.", "Together these used 33 vCPU-hours."]}}